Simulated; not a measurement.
{"formula": "MgC2S2O6F6", "space_group": "R-3", "property": "quasiparticle band gap", "method": {"name": "G₀W₀ from r²SCAN, without phonons or spin–orbit coupling", "program": "dft", "known_error": "In our tests on 11 crystals to which it gave over 7 eV, G₀W₀ from r²SCAN missed the measured band gap by 0.45 eV on average and by up to 0.9, and was too wide in all five oxides and too narrow in three of four fluorides."}, "notes": ["Excitons absorb light below this gap: by some tens of meV in a covalent semiconductor, by up to several tenths of an eV in an oxide, and by 1 to 4 eV where molecular ions or separate groups, such as NO₂⁻ or VO₄³⁻, hold them.", "The DFT code gives the quasiparticle levels, and our own scripts extrapolate them in plane waves and k-points and interpolate them onto a denser mesh of k-points.", "Coordinates of k are in the reciprocal axes of the conventional cell."], "values": {"band_gap_eV": 11.28, "gap_type": "indirect", "valence_top_at": "zone-boundary point k = (0, 0.5, 1)", "conduction_bottom_at": "Γ", "least_direct_gap_eV": 11.39, "least_direct_gap_at": "Γ", "numerical_error_eV": 0.1, "quasiparticle_weight_at_valence_top": 0.82, "quasiparticle_weight_at_conduction_bottom": 0.88, "gap_between_the_same_states_in_r²SCAN_eV": 7.77, "gap_between_the_same_states_with_bare_exchange_eV": 17.9}, "structure": {"cell": {"a": 4.942, "c": 30.427}, "sites": [["Mg", "3a", 0, 0, 0], ["C", "6c", 0, 0, 0.2211], ["S", "6c", 0, 0, 0.2817], ["O", "18f", 0.0301, 0.4039, 0.3734], ["F", "18f", 0.0294, 0.2671, 0.2066]], "relaxed_in": "r²SCAN+rVV10", "starting_structure": "a calculated one from the Materials Cloud three-dimensional crystals database, as copied in the data set Massive Atomic Diversity"}, "ground_state": {"method": "r²SCAN+rVV10", "program": "dft", "energy_above_hull_meV_per_atom": 144, "band_gap_eV": 7.69, "magnetic_order": "none"}, "notes_on_the_results": {"notes": ["G₀W₀ starts from r²SCAN without rVV10, whose gap on this structure is 7.77 eV.", "On 32 k-points, with the screening and the empty bands cut off at 100 eV, G₀W₀'s gap is an unconverged 10.71 eV. Extrapolating the mesh, from 16 and 32 points, changes that by +0.01 eV. Extrapolating the basis, by runs with harder PAW files and cutoffs of up to 260 eV on a coarser mesh, and by a remainder that is fitted to higher cutoffs in small cells, changes it by +0.56 eV. The numerical error is about ±0.10 eV, mostly from the basis.", "Leaving out phonons usually makes so wide a gap wider than the real one, but G₀W₀ itself can fall short here, and the two errors then partly cancel: against measured gaps with the phonons' narrowing removed, G₀W₀ from r²SCAN was 0.3 eV too narrow in MgO and 0.9 in LiF."]}, "run_times": {"this_property": ["G₀W₀@r²SCAN quasiparticle energies with their ground state, 4 runs (17 atoms): from 9 s (4 k-points, 541 bands, 100 eV screening cutoff) to 22 s (4 k-points, 1,086 bands, 165 eV screening cutoff) on 4 vCPUs (AMD EPYC), summing to 60 s.", "G₀W₀@r²SCAN quasiparticle energies with their ground state, 2 runs (17 atoms): 14 s (32 k-points, 541 bands, 100 eV screening cutoff) and 25 s (4 k-points, 2,096 bands, 260 eV screening cutoff) on 16 vCPUs (AMD EPYC).", "r²SCAN+rVV10 single point with band energies (17 atoms, 49 k-points, bands at 4 k-points): 7 s on 4 vCPUs (Intel Xeon 6975P-C).", "Together these used 15 vCPU-minutes."]}}